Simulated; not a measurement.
{"formula": "Ce5Ru19P12", "space_group": "P-62m", "property": "orbital make-up of the electronic states", "method": {"name": "r²SCAN, with Löwdin's projections of the states", "program": "our DFT code", "known_error": "In our tests on 61 crystals, our DFT code and VASP agreed within 0.05 eV on a centre and 1 point on a share nine times in ten, but another choice of orbitals often changes a share by 10 to 60% of itself, and typically moves a centre by 0.1 eV, or by 0.3 for an early metal's d and 0.7 for a metal's p."}, "notes": ["Our DFT code projects the states on free atoms' orbitals, made orthogonal by Löwdin's method, and our own script averages over energy, so counts and shares are approximate.", "A shell's centre is the mean energy of the middle 80% of its filled states, over all its element's atoms, and its marks are the means around their 10% and 90% points. Its count includes its share of the bonds, so a formally empty shell has one too.", "Energies are from the Fermi level, and states are counted down to −12 eV, or −17 for Ce 5d and P 3p. A shell may have gaps between its marks, so its centre is a mean and needn't be a level. Weight in a distant band can pull a mark far out, and the centre too.", "Densities of states are of both spins, and are converged to about 5%, except beside narrow peaks and in dips. Those at the Fermi level are averaged over about 0.1 eV, so beside a steep edge they take in its tail.", "The rest of the states lies in shells that aren't named, such as most elements' outer s, or in no orbital, as between the atoms. Most metals' empty p shells aren't projected on, so their neighbours' counts and shares take in part of that weight.", "The d shell of Ce is wide enough to take in part of the neighbours' states, so its weight in the filled states and at the Fermi level can be too high.", "These states are calculated without spin–orbit coupling, which would split Ce 4f.", "The remaining notes are on the crystal's structure and ground state.", "r²SCAN leaves the 4f electron of trivalent Ce at the Fermi level, which can make an insulator a metal. A partly filled 4f shell has several states in r²SCAN, and a calculation can end in one that is up to 0.1 eV per atom above the lowest."], "values": {"filled_shells": {"Ce 5d": {"electrons_per_atom": 2.5, "centre_eV": -2.9, "lower_mark_eV": null, "upper_mark_eV": -0.5}, "Ce 4f": {"electrons_per_atom": 1.0, "centre_eV": -0.92, "lower_mark_eV": -3.1, "upper_mark_eV": -0.1}, "Ru 4d": {"electrons_per_atom": 7.4, "centre_eV": -2.69, "lower_mark_eV": -5.8, "upper_mark_eV": -0.7}, "P 3p": {"electrons_per_atom": 3.3, "centre_eV": -5.01, "lower_mark_eV": -6.5, "upper_mark_eV": -1.9}}, "states_at_the_fermi_level_per_eV_per_atom": 0.55, "mean_states_per_eV_per_atom_in_ranges_from_the_fermi_level": {"−1.5 to 0 eV": 1.01, "−0.3 to 0 eV": 0.58, "0 to 0.3 eV": 0.5, "0 to 1.5 eV": 1.56}, "shares_at_the_fermi_level_percent": {"Ru 4d": 42, "Ce 4f": 31, "Ce 5d": 11, "P 3p": 9, "the rest": 7}, "states_at_the_fermi_level_per_eV_per_atom_of_its_element": {"Ce 5d": 0.42, "Ce 4f": 1.25, "Ru 4d": 0.44, "P 3p": 0.15}}, "structure": {"cell": {"a": 12.538, "c": 3.964}, "sites": [["Ce", "2c", "1/3", "2/3", 0], ["Ce", "3g", 0.1865, 0, 0.5], ["Ru", "1a", 0, 0, 0], ["Ru", "3f", 0.5563, 0, 0], ["Ru", "3g", 0.7168, 0, 0.5], ["Ru", "6j", 0.1844, 0.8078, 0], ["Ru", "6k", 0.1258, 0.4936, 0.5], ["P", "3f", 0.3759, 0, 0], ["P", "3f", 0.814, 0, 0], ["P", "6k", 0.1714, 0.6958, 0.5]], "relaxed_in": "r²SCAN", "starting_structure": "a calculated one from the Materials Project"}, "ground_state": {"method": "r²SCAN", "program": "our DFT code", "energy_above_hull_meV_per_atom": 0, "magnetic_order": "none"}, "notes_on_the_results": {"notes": ["Part of Ce 5d lies far down, among the s bands, which pull its lower mark down to −8.5 eV, so that isn't given as a value.", "Within 1.5 eV of the Fermi level the density of states, per eV and atom and averaged over about 0.1 eV, is highest (5.22) at +0.75 eV. It stays above half of that from +0.58 to +0.93 eV. Within 1.5 eV of the Fermi level it is lowest (0.34) at +0.30 eV."]}, "run_times": {"this_property": ["Our DFT code, r²SCAN single point with density of states (36 atoms, 144 k-points, 612-point k-mesh for the density of states): 4.2 min on 16 vCPUs (AMD EPYC)."]}}